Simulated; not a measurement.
{"formula": "SrAgZnGa2", "space_group": "I-4m2", "property": "optical response and colour of a metal", "method": {"name": "r²SCAN", "program": "dft", "known_error": "In our tests on 21 metals, its reflectance near 633 nm missed the measured one by 4 percentage points in the median, but by 19 to 28 in copper, TiN and AuAl₂, and in an earlier test by 38 in VN."}, "notes": ["The spectrum is that of independent particles, without local fields or spin–orbit coupling. The free electrons' damping isn't calculated, but taken as 0.1 eV. The transitions between bands are smeared by 0.1 eV, and their lifetimes, which would smooth peaks and dips, are left out.", "A reflectance is a flat surface's at normal incidence, and the colour is that of its mirror reflection in daylight. They and ε are means over polarisations. The film is free-standing and has that mean ε, and the sunlight is AM1.5G. The sphere is far smaller than the wavelength, and a value for a range is a mean over photon energy.", "r²SCAN puts the filled d bands of Ag too high, so any transitions from them begin too low, in a true metal by some tenths of an eV.", "The lowest plasmon is taken as the first energy at which ε₁ rises through zero with an ε₂ under 2, or under 5 if that zero is sharp. The strongest peak of energy loss can lie far higher. Over 8 eV ε₁ often grazes zero, so the plasmon can be many eV wide, and another zero could have counted. Its energy hasn't been tested against measurement."], "structure": {"cell": {"a": 4.464, "c": 10.564}, "sites": [["Sr", "2a", 0, 0, 0], ["Ag", "2c", 0, 0.5, 0.25], ["Zn", "2d", 0, 0.5, 0.75], ["Ga", "4e", 0, 0, 0.3788]], "relaxed_in": "r²SCAN", "starting_structure": "a calculated one from the Open Quantum Materials Database"}, "values": {"unscreened_plasma_energy_of_free_electrons_eV": 5.78, "least_unscreened_plasma_energy_over_polarisations_eV": 5.4, "polarisation_of_plasmon_and_onset": "along c", "lowest_plasmon_eV": 11.93, "interband_onset_eV": null, "reflectance_percent": {"450 nm": 52, "550 nm": 55, "633 nm": 58, "650 nm": 56}, "permittivity_at_633_nm": {"ε1": -4.4, "ε2": 17}, "interband_ε2": {"0.5 eV": 55, "0.75 eV": 24, "1 eV": 15, "1.25 eV": 15, "1.5 eV": 15, "2 eV": 16, "3 eV": 11, "5 eV": 5.1}, "plasmonic_quality_−ε1/ε2_at_633_nm": 0.26, "colour_CIELAB": {"L*": 80, "a*": -1, "b*": 4, "C*": 4}, "sunlight_absorbed_by_an_opaque_piece_percent": 36, "daylight_through_a_10_nm_film_percent": 31, "width_of_hyperbolic_range_eV": 0.0, "absorption_of_a_small_sphere_in_water_um2_per_um3": {"400 to 700 nm": 21, "700 to 1350 nm": 6.3}, "mean_interband_ε2_from_800_to_2500_nm": 22}, "ground_state": {"method": "r²SCAN", "program": "dft", "energy_above_hull_meV_per_atom": 22, "magnetic_order": "none"}, "notes_on_the_results": {"notes": ["The free electrons' plasma energy is 5.78 eV (5.4 across c and 6.5 along c). The plasmon is given for light polarised along c, where the crystal conducts best. With the transitions between bands, the lowest plasmon lies at 11.93 eV, where that polarisation's ε₁ rises through zero and ε₂, with the free electrons' part, is 0.74.", "For light polarised along c, the ε₂ of the transitions between bands is already over 1 at 0.3 eV, the lowest energy that is looked at, so no onset is given. A clear window, in which it stays under 1 just above the plasmon, is looked for only where the plasmon lies under 5 eV.", "At 633 nm, by axis, ε is −0.79 + 18i across c and −12 + 14i along c. Depending on the polarisation, it reflects 53% across c and 68% along c, a contrast of 15 points.", "The absorption of a small sphere of it in water has no strong, clear peak between 0.5 and 5 eV, but rises to 104 μm² per μm³ by 5 eV. The sphere's plasmon needs ε₁ near −3.5 and a small ε₂.", "From 2.16 eV to 2.40 eV, ε₁ is negative for one polarisation and positive for another. But to count as hyperbolic it has to be larger in size than ε₂ in both, and no such range is 0.05 eV wide. Within that stretch it comes nearest at 2.28 eV, where ε is 3.6 + 16i across c and −9.0 + 6.3i along c."]}, "run_times": {"this_property": ["r²SCAN single point with independent-particle optics (5 atoms, 576 k-points, 71 bands, k·p interpolation between the k-points): 46 s on 4 vCPUs (AMD EPYC)."]}}